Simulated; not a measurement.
{"formula": "Ti7TaN8", "space_group": "Fm-3m", "property": "phonon-limited electrical resistivity", "method": {"name": "Harmonic phonons and their coupling to the electrons by linear response in PBEsol, with spin–orbit coupling, and then the Boltzmann equation, whose result our own script scales to the converged plasma energy", "program": "dft", "known_error": "In our tests on 16 heavy metals it gave 0.6 to 1.3 times the measured resistivities, and typically 0.85 times."}, "notes": ["The resistivity is the ordered model's. Scattering by disorder is left out, and can far outweigh the phonons', so the disordered alloy's may be many times higher.", "The mesh of phonons stands for a supercell 12 Å wide. The electrons' smearing of 0.4 eV, with which the phonons were calculated, can hide a weak charge-density wave.", "The wire is a square one along an edge of the cubic cell, whose walls scatter every electron diffusely. Wires in other directions may differ: in our two tests on cubic metals, they gave up to 7% more in NiAl, and about twice as much in ReO₃.", "In our tests on 19 superconductors, which were without spin–orbit coupling, λ in PBEsol missed the value inferred from experiment by a factor of 1.4 on average.", "It's in PBEsol since the DFT code's linear response in r²SCAN doesn't take spin–orbit coupling."], "caution": "Some of these results are doubtful; see the notes after them.", "structure": {"cell": {"a": 8.513}, "sites": [["Ti", "4a", 0, 0, 0], ["Ti", "24d", 0, 0.25, 0.25], ["Ta", "4b", 0.5, 0.5, 0.5], ["N", "8c", 0.25, 0.25, 0.25], ["N", "24e", 0.2483, 0, 0]], "relaxed_in": "r²SCAN", "starting_structure": "an ordered model of a disordered alloy, made by putting other elements into a structure from the Materials Project or the Crystallography Open Database and relaxing it with the learned potential PET-OMat"}, "values": {"resistivity_300K_microohm_cm": 18, "resistivity_rise_300K_percent_per_K": 0.42, "resistivity_77K_microohm_cm": 1.5, "resistivity_of_8nm_wire_along_best_of_three_axes_300K_microohm_cm": 22, "current_weighted_mean_free_path_300K_nm": 3.5, "drude_lifetime_300K_fs": 4.6, "electronic_thermal_conductivity_by_wiedemann_franz_300K_W_per_m_K": 41, "plasma_energy_eV": 7.7, "root_mean_square_fermi_speed_1e6_m_per_s": 0.73, "states_of_both_spins_at_fermi_level_per_eV_per_atom": 0.41, "electron_phonon_coupling_lambda": 0.81, "transport_electron_phonon_coupling": 1.07, "phonon_energy_below_which_half_of_the_transport_coupling_lies_meV": 26, "phonon_energy_below_which_half_of_the_resistivity_at_77K_lies_meV": 24}, "ground_state": {"method": "r²SCAN", "program": "dft", "energy_above_hull_meV_per_atom": 30, "magnetic_order": "none"}, "notes_on_the_results": {"notes": ["The values aren't for the structure given, but for the one to which it relaxes again in PBEsol without spin–orbit coupling, where its volume is 1.9% smaller.", "In μΩ cm, the resistivity is 1207 times the transport coupling, λ_tr, over the square of the plasma energy in eV, times 0.86 for how fully 300 K excites the phonons, and times 0.97 for the rest: the current favours the states that scatter least, and the bands change within kT of the Fermi level. The rise with temperature and the value at 77 K are by Ziman's formula, which at 77 K lay 10 to 80% above the full Boltzmann equation in our tests.", "The mean free path isn't scaled to the converged plasma energy, and its convergence with the mesh for the Fermi surface wasn't checked. With an eighth of the points on the mesh for the Fermi surface, the resistivity comes out 10% higher, and the wire's differs by 1%. That is usually mostly the coarser mesh's own error, and no error bar. The full mesh's density of states is within 3% of the converged one. The phonons' own mesh wasn't refined."]}, "run_times": {"this_property": ["PBEsol single point, 2 runs (16 atoms): 5 s (4×4×4 k-mesh) and 9 s (9×9×9 k-mesh) on 4 vCPUs (AMD EPYC).", "PBEsol relaxation (16 atoms, 6×6×6 k-mesh, 5 steps): 11 s on 4 vCPUs (AMD EPYC).", "PBEsol+SOC DFPT electron–phonon coupling with its ground state, Boltzmann resistivity and Eliashberg equations (16 atoms, 6×6×6 k-mesh, 2×2×2 q-mesh, 14×14×14 fine k- and q-mesh): 7.7 h on 60 vCPUs (Intel Xeon).", "Together these used 459 vCPU-hours."]}}